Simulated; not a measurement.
{"formula": "Sc3PtIn3Ge2", "space_group": "P-62m", "property": "electric field gradients and quadrupole couplings", "method": {"name": "r²SCAN", "program": "dft", "known_error": "In our tests on 74 crystals, 83 quadrupole couplings of various elements lay typically 10% from the measured ones, and within 25% four times in five, though small ones can be far off."}, "notes": ["Spin–orbit coupling is left out, which can move the gradients at and beside Pt and In. In our tests it moved some heavy elements' by next to nothing, and Bi's in Bi₂Se₃ by over half."], "caution": "Some of these results are doubtful; see the notes after them.", "values": {"sites": null}, "structure": {"cell": {"a": 7.103, "c": 4.129}, "sites": [["Sc", "3f", 0.4059, 0, 0], ["Pt", "1a", 0, 0, 0], ["In", "3g", 0.7476, 0, 0.5], ["Ge", "2d", "1/3", "2/3", 0.5]], "relaxed_in": "r²SCAN", "starting_structure": "a calculated one from the Alexandria database"}, "ground_state": {"method": "r²SCAN", "program": "dft", "energy_above_hull_meV_per_atom": 64, "magnetic_order": "none"}, "notes_on_the_results": {"notes": ["The gradients are for atoms at rest. Vzz is the tensor's principal value of largest size, in 10²¹ V/m², and η its asymmetry. None is given as a value, since a gradient at Pt didn't settle.", "The gradient at Pt didn't settle, since its Vzz of about −0.10 changes by 0.15 on a coarser mesh of k-points.", "Vzz at other sites: Sc −0.56, In −9.91, Ge −8.24.", "At another element's site that isn't called unsure, a coarser mesh of k-points may change the gradient by up to a quarter, or by 0.04 × 10²¹ V/m² where it is small."]}, "run_times": {"this_property": ["r²SCAN single point with electric field gradients (9 atoms, 2,880 k-points, 800 eV cutoff): 71 s on 16 vCPUs (AMD EPYC).", "r²SCAN single point with electric field gradients (9 atoms, 1,296 k-points, 800 eV cutoff): 1.8 min on 4 vCPUs (AMD EPYC).", "Together these used 26 vCPU-minutes."]}}